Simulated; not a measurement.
{"series": "The ions of Fe(CO)3X, in the gas", "what_changes": "the ligand X", "about": "These values are gathered from the members' own records, and the series may have further members that aren't given here. A pair of members is compared in the methods that have both. The methods disagree on it if two put it in opposite orders, each by more than any stated margin, and it's otherwise too close to tell if one is within that margin. Signs are counted likewise. A percentage is null where the mean size is within the margin. Agreement between methods doesn't show that they're right.", "quantities": [{"quantity": "the vertical ionisation energy, in eV", "methods_and_checks": ["Single points in PySCF, in a triple-zeta basis with diffuse functions (quadruple zeta for CCSD(T)), on ωB97X-D3(BJ) structures, with a shared spin–orbit shift and, unless the value is vertical, zero-point energy. A member may never have been made. The check that follows covers only the members that are marked as within it. On 24 measured vertical ionisation energies of transition metals' compounds (d⁰ and d¹⁰ halides and oxides, metallocenes and two carbonyls), ωB97M-V is off by a mean of 0.22 eV (2.3%), which passes the limit of 5% that was set beforehand, as do its trends."], "members": [{"member": "FeH(CO)3 (X = H)", "ωB97M-V": 7.92, "PBE0-D3(BJ)": 8.07, "r²SCAN-D4": 8.53, "B2GP-PLYP-D3(BJ)": 8.56, "CCSD(T)": 8.14}, {"member": "FeF(CO)3 (X = F)", "note": "The methods disagree on the spin of FeF(CO)3: the doublet is lower in r²SCAN-D4, by up to 0.13 eV. The relaxed FeF(CO)3 is taken as the quartet in every method. In the reference determinant of B2GP-PLYP-D3(BJ), FeF(CO)3 is a mixture of spins (⟨S²⟩ is 4.19, against 3.75 for a pure quartet), which makes B2GP-PLYP-D3(BJ) less sure.", "ωB97M-V": 8.05, "PBE0-D3(BJ)": 8.22, "r²SCAN-D4": 8.57, "B2GP-PLYP-D3(BJ)": 8.17, "CCSD(T)": 8.03}, {"member": "FeCl(CO)3 (X = Cl)", "note": "The methods disagree on the spin of FeCl(CO)3: the quartet is lower in ωB97M-V, by up to 0.09 eV. The relaxed FeCl(CO)3 is taken as the doublet in every method.", "ωB97M-V": 8.44, "PBE0-D3(BJ)": 8.51, "r²SCAN-D4": 8.8, "B2GP-PLYP-D3(BJ)": 9.14, "CCSD(T)": 8.64}, {"member": "FeBr(CO)3 (X = Br)", "note": "The methods disagree on the spin of FeBr(CO)3: the quartet is lower in ωB97M-V, by up to 0.05 eV. The relaxed FeBr(CO)3 is taken as the doublet in every method.", "ωB97M-V": 8.4, "PBE0-D3(BJ)": 8.45, "r²SCAN-D4": 8.7, "B2GP-PLYP-D3(BJ)": 9.07, "CCSD(T)": 8.58}, {"member": "FeI(CO)3 (X = I)", "note": "The methods disagree on the spin of FeI(CO)3: the quartet is lower in ωB97M-V, by up to 0.02 eV. The relaxed FeI(CO)3 is taken as the doublet in every method.", "ωB97M-V": 8.31, "PBE0-D3(BJ)": 8.32, "r²SCAN-D4": 8.51, "B2GP-PLYP-D3(BJ)": 8.91, "CCSD(T)": 8.43}], "agreement": {"margin": 0.05, "all methods": {"on_each_member's_sign": {"agree": 5, "disagree": 0}, "on_each_pair's_order": {"agree": 6, "disagree": 2, "too_close_to_tell": 2}}, "PBE0-D3(BJ) against ωB97M-V": {"on_each_member's_sign": {"agree": 5, "disagree": 0}, "on_each_pair's_order": {"agree": 9, "disagree": 0, "too_close_to_tell": 1}, "mean_difference": 0.09, "mean_absolute_difference_as_percent_of_the_mean_size": 1.1, "mean_absolute_difference_in_changes_between_members_as_percent_of_their_mean_size": 30.2}, "r²SCAN-D4 against ωB97M-V": {"on_each_member's_sign": {"agree": 5, "disagree": 0}, "on_each_pair's_order": {"agree": 6, "disagree": 1, "too_close_to_tell": 3}, "mean_difference": 0.398, "mean_absolute_difference_as_percent_of_the_mean_size": 4.8, "mean_absolute_difference_in_changes_between_members_as_percent_of_their_mean_size": 74.8}, "B2GP-PLYP-D3(BJ) against ωB97M-V": {"on_each_member's_sign": {"agree": 5, "disagree": 0}, "on_each_pair's_order": {"agree": 8, "disagree": 1, "too_close_to_tell": 1}, "mean_difference": 0.546, "mean_absolute_difference_as_percent_of_the_mean_size": 6.6, "mean_absolute_difference_in_changes_between_members_as_percent_of_their_mean_size": 88.5}, "CCSD(T) against ωB97M-V": {"on_each_member's_sign": {"agree": 5, "disagree": 0}, "on_each_pair's_order": {"agree": 8, "disagree": 1, "too_close_to_tell": 1}, "mean_difference": 0.14, "mean_absolute_difference_as_percent_of_the_mean_size": 1.8, "mean_absolute_difference_in_changes_between_members_as_percent_of_their_mean_size": 40.3}}}, {"quantity": "the adiabatic ionisation energy, in eV", "methods_and_checks": ["Single points in PySCF, in a triple-zeta basis with diffuse functions (quadruple zeta for CCSD(T)), on ωB97X-D3(BJ) structures, with a shared spin–orbit shift and, unless the value is vertical, zero-point energy. A member may never have been made. Each ion has the lowest form that any start reached. Other isomers weren't searched for, and may lie lower. The check that follows covers only the members that are marked as within it. On 23 measured adiabatic ionisation energies of transition metals' compounds (small oxides, carbonyls, Cp compounds and three monofluorides), ωB97M-V is off by a mean of 0.22 eV (2.9%), which passes the limit of 5% that was set beforehand, as do its trends."], "members": [{"member": "FeH(CO)3 (X = H)", "note": "ωB97M-V is 0.42 eV from CCSD(T) for this value, so the main value is unsure. CCSD(T) is unsure, since its triples move it by 0.75 eV for this value.", "ωB97M-V": 7.45, "PBE0-D3(BJ)": 7.76, "r²SCAN-D4": 8.35, "B2GP-PLYP-D3(BJ)": 8.37, "CCSD(T)": 7.87}, {"member": "FeF(CO)3 (X = F)", "note": "The methods disagree on the spin of FeF(CO)3: the doublet is lower in r²SCAN-D4, by up to 0.13 eV. The relaxed FeF(CO)3 is taken as the quartet in every method. CCSD(T) is unsure, since its triples move it by 0.67 eV for this value. Its own record has more doubts.", "ωB97M-V": 7.37, "PBE0-D3(BJ)": 7.68, "r²SCAN-D4": 8.31, "B2GP-PLYP-D3(BJ)": 7.56, "CCSD(T)": 7.51}, {"member": "FeCl(CO)3 (X = Cl)", "note": "The methods disagree on the spin of FeCl(CO)3: the quartet is lower in ωB97M-V, by up to 0.09 eV. The relaxed FeCl(CO)3 is taken as the doublet in every method. ωB97M-V is 0.38 eV from CCSD(T) for this value, so the main value is unsure. Its own record has more doubts.", "ωB97M-V": 7.4, "PBE0-D3(BJ)": 7.73, "r²SCAN-D4": 8.54, "B2GP-PLYP-D3(BJ)": 8.29, "CCSD(T)": 7.79}, {"member": "FeBr(CO)3 (X = Br)", "note": "The methods disagree on the spin of FeBr(CO)3: the quartet is lower in ωB97M-V, by up to 0.05 eV. The relaxed FeBr(CO)3 is taken as the doublet in every method. ωB97M-V is 0.40 eV from CCSD(T) for this value, so the main value is unsure. Its own record has more doubts.", "ωB97M-V": 7.46, "PBE0-D3(BJ)": 7.79, "r²SCAN-D4": 8.55, "B2GP-PLYP-D3(BJ)": 8.38, "CCSD(T)": 7.85}, {"member": "FeI(CO)3 (X = I)", "note": "The methods disagree on the spin of FeI(CO)3: the quartet is lower in ωB97M-V, by up to 0.02 eV. The relaxed FeI(CO)3 is taken as the doublet in every method. The methods disagree on the spin of FeI(CO)3⁺: the triplet is lower in r²SCAN-D4, by up to 0.08 eV. The relaxed FeI(CO)3⁺ is taken as the quintet in every method. Its own record has more doubts.", "ωB97M-V": 7.53, "PBE0-D3(BJ)": 7.83, "r²SCAN-D4": 8.54, "B2GP-PLYP-D3(BJ)": 8.51, "CCSD(T)": 7.91}], "agreement": {"margin": 0.05, "all methods": {"on_each_member's_sign": {"agree": 5, "disagree": 0}, "on_each_pair's_order": {"agree": 2, "disagree": 1, "too_close_to_tell": 7}}, "PBE0-D3(BJ) against ωB97M-V": {"on_each_member's_sign": {"agree": 5, "disagree": 0}, "on_each_pair's_order": {"agree": 6, "disagree": 0, "too_close_to_tell": 4}, "mean_difference": 0.316, "mean_absolute_difference_as_percent_of_the_mean_size": 4.2, "mean_absolute_difference_in_changes_between_members_as_percent_of_their_mean_size": 21.1}, "r²SCAN-D4 against ωB97M-V": {"on_each_member's_sign": {"agree": 5, "disagree": 0}, "on_each_pair's_order": {"agree": 3, "disagree": 0, "too_close_to_tell": 7}, "mean_difference": 1.02, "mean_absolute_difference_as_percent_of_the_mean_size": 13.7, "mean_absolute_difference_in_changes_between_members_as_percent_of_their_mean_size": 165.8}, "B2GP-PLYP-D3(BJ) against ωB97M-V": {"on_each_member's_sign": {"agree": 5, "disagree": 0}, "on_each_pair's_order": {"agree": 7, "disagree": 0, "too_close_to_tell": 3}, "mean_difference": 0.78, "mean_absolute_difference_as_percent_of_the_mean_size": 10.5, "mean_absolute_difference_in_changes_between_members_as_percent_of_their_mean_size": 423.7}, "CCSD(T) against ωB97M-V": {"on_each_member's_sign": {"agree": 5, "disagree": 0}, "on_each_pair's_order": {"agree": 6, "disagree": 0, "too_close_to_tell": 4}, "mean_difference": 0.344, "mean_absolute_difference_as_percent_of_the_mean_size": 4.6, "mean_absolute_difference_in_changes_between_members_as_percent_of_their_mean_size": 150.0}}}, {"quantity": "the adiabatic electron affinity, in eV", "methods_and_checks": ["Single points in PySCF, in a triple-zeta basis with diffuse functions (quadruple zeta for CCSD(T)), on ωB97X-D3(BJ) structures, with a shared spin–orbit shift and, unless the value is vertical, zero-point energy. A member may never have been made. Each ion has the lowest form that any start reached. Other isomers weren't searched for, and may lie lower. The check that follows covers only the members that are marked as within it. On 36 measured adiabatic electron affinities of transition metals' compounds (mostly oxides and carbonyls, with only two halides), ωB97M-V is off by a mean of 0.20 eV (9.8%), which passes the limit of 12% that was set beforehand, as do its trends."], "members": [{"member": "FeH(CO)3 (X = H)", "note": "The methods disagree on the spin of FeH(CO)3⁻: the singlet is lower in B2GP-PLYP-D3(BJ), by up to 0.49 eV. The relaxed FeH(CO)3⁻ is taken as the triplet in every method. The double hybrid lies 0.78 eV outside the other functionals' range for this value. Either side may be wrong, as where one determinant describes a species badly. Its own record has more doubts.", "ωB97M-V": 1.53, "PBE0-D3(BJ)": 1.7, "r²SCAN-D4": 1.93, "B2GP-PLYP-D3(BJ)": 0.75, "CCSD(T)": 1.74}, {"member": "FeF(CO)3 (X = F)", "note": "The methods disagree on the spin of FeF(CO)3: the doublet is lower in r²SCAN-D4, by up to 0.13 eV. The relaxed FeF(CO)3 is taken as the quartet in every method. ωB97M-V is 0.47 eV from CCSD(T) for this value, so the main value is unsure. Its own record has more doubts.", "ωB97M-V": 2.06, "PBE0-D3(BJ)": 2.42, "r²SCAN-D4": 2.94, "B2GP-PLYP-D3(BJ)": 2.06, "CCSD(T)": 2.54}, {"member": "FeCl(CO)3 (X = Cl)", "note": "The methods disagree on the spin of FeCl(CO)3: the quartet is lower in ωB97M-V, by up to 0.09 eV. The relaxed FeCl(CO)3 is taken as the doublet in every method. In the reference determinant of CCSD(T), FeCl(CO)3⁻ is a mixture of spins (⟨S²⟩ is 2.64, against 2.00 for a pure triplet), which makes CCSD(T) and B2GP-PLYP-D3(BJ) less sure.", "ωB97M-V": 2.5, "PBE0-D3(BJ)": 2.75, "r²SCAN-D4": 3.02, "B2GP-PLYP-D3(BJ)": 1.98, "CCSD(T)": 2.75}, {"member": "FeBr(CO)3 (X = Br)", "note": "The methods disagree on the spin of FeBr(CO)3: the quartet is lower in ωB97M-V, by up to 0.05 eV. The relaxed FeBr(CO)3 is taken as the doublet in every method. In the reference determinant of CCSD(T), FeBr(CO)3⁻ is a mixture of spins (⟨S²⟩ is 2.61, against 2.00 for a pure triplet), which makes CCSD(T) and B2GP-PLYP-D3(BJ) less sure.", "ωB97M-V": 2.53, "PBE0-D3(BJ)": 2.75, "r²SCAN-D4": 3.01, "B2GP-PLYP-D3(BJ)": 2.04, "CCSD(T)": 2.78}, {"member": "FeI(CO)3 (X = I)", "note": "The methods disagree on the spin of FeI(CO)3: the quartet is lower in ωB97M-V, by up to 0.02 eV. The relaxed FeI(CO)3 is taken as the doublet in every method. The methods disagree on the spin of FeI(CO)3⁻: the singlet is lower in B2GP-PLYP-D3(BJ), by up to 0.92 eV. The relaxed FeI(CO)3⁻ is taken as the triplet in every method. Its own record has more doubts.", "ωB97M-V": 2.59, "PBE0-D3(BJ)": 2.75, "r²SCAN-D4": 3.0, "B2GP-PLYP-D3(BJ)": 2.1, "CCSD(T)": 2.81}], "agreement": {"margin": 0.05, "all methods": {"on_each_member's_sign": {"agree": 5, "disagree": 0}, "on_each_pair's_order": {"agree": 4, "disagree": 1, "too_close_to_tell": 5}}, "PBE0-D3(BJ) against ωB97M-V": {"on_each_member's_sign": {"agree": 5, "disagree": 0}, "on_each_pair's_order": {"agree": 7, "disagree": 0, "too_close_to_tell": 3}, "mean_difference": 0.232, "mean_absolute_difference_as_percent_of_the_mean_size": 10.3, "mean_absolute_difference_in_changes_between_members_as_percent_of_their_mean_size": 18.5}, "r²SCAN-D4 against ωB97M-V": {"on_each_member's_sign": {"agree": 5, "disagree": 0}, "on_each_pair's_order": {"agree": 7, "disagree": 0, "too_close_to_tell": 3}, "mean_difference": 0.538, "mean_absolute_difference_as_percent_of_the_mean_size": 24.0, "mean_absolute_difference_in_changes_between_members_as_percent_of_their_mean_size": 41.3}, "B2GP-PLYP-D3(BJ) against ωB97M-V": {"on_each_member's_sign": {"agree": 5, "disagree": 0}, "on_each_pair's_order": {"agree": 6, "disagree": 1, "too_close_to_tell": 3}, "mean_difference": -0.456, "mean_absolute_difference_as_percent_of_the_mean_size": 20.3, "mean_absolute_difference_in_changes_between_members_as_percent_of_their_mean_size": 61.4}, "CCSD(T) against ωB97M-V": {"on_each_member's_sign": {"agree": 5, "disagree": 0}, "on_each_pair's_order": {"agree": 8, "disagree": 0, "too_close_to_tell": 2}, "mean_difference": 0.282, "mean_absolute_difference_as_percent_of_the_mean_size": 12.6, "mean_absolute_difference_in_changes_between_members_as_percent_of_their_mean_size": 22.0}}}, {"quantity": "the peak of the total cross section for ionisation by electrons, in Å²", "methods_and_checks": ["The binary-encounter-Bethe (BEB) model, on PySCF's Hartree–Fock orbitals with its threshold moved to DFT's ionisation energy, or on G₀W₀'s levels from ωB97X-D3(BJ). Both have core potentials beyond Ne. On 1 measured peak cross section of a transition metal's compound, BEB on Hartree–Fock's levels is off by 0.30 Å² (2.0%), but that is too few to judge."], "members": [{"member": "FeH(CO)3 (X = H)", "BEB on Hartree–Fock's levels": 11.2, "BEB on G₀W₀'s levels": 13.7}, {"member": "FeF(CO)3 (X = F)", "note": "The methods disagree on the spin of FeF(CO)3: the doublet is lower in r²SCAN-D4, by up to 0.13 eV. The relaxed FeF(CO)3 is taken as the quartet in every method. In the reference determinant of B2GP-PLYP-D3(BJ), FeF(CO)3 is a mixture of spins (⟨S²⟩ is 4.19, against 3.75 for a pure quartet), which makes B2GP-PLYP-D3(BJ) less sure.", "BEB on Hartree–Fock's levels": 10.9, "BEB on G₀W₀'s levels": 14.1}, {"member": "FeCl(CO)3 (X = Cl)", "note": "The methods disagree on the spin of FeCl(CO)3: the quartet is lower in ωB97M-V, by up to 0.09 eV. The relaxed FeCl(CO)3 is taken as the doublet in every method.", "BEB on Hartree–Fock's levels": 13.5, "BEB on G₀W₀'s levels": 16.1}, {"member": "FeBr(CO)3 (X = Br)", "note": "The methods disagree on the spin of FeBr(CO)3: the quartet is lower in ωB97M-V, by up to 0.05 eV. The relaxed FeBr(CO)3 is taken as the doublet in every method.", "BEB on Hartree–Fock's levels": 14.3, "BEB on G₀W₀'s levels": 16.7}, {"member": "FeI(CO)3 (X = I)", "note": "The methods disagree on the spin of FeI(CO)3: the quartet is lower in ωB97M-V, by up to 0.02 eV. The relaxed FeI(CO)3 is taken as the doublet in every method.", "BEB on Hartree–Fock's levels": 15.7, "BEB on G₀W₀'s levels": 17.7}], "agreement": {"BEB on G₀W₀'s levels against BEB on Hartree–Fock's levels": {"on_each_member's_sign": {"agree": 5, "disagree": 0}, "on_each_pair's_order": {"agree": 9, "disagree": 1}, "mean_difference": 2.54, "mean_absolute_difference_as_percent_of_the_mean_size": 19.4, "mean_absolute_difference_in_changes_between_members_as_percent_of_their_mean_size": 20.5}}}, {"quantity": "the mean static electronic polarisability, in Å³", "methods_and_checks": ["ωB97M-V without its VV10 term, in PySCF, with all electrons in x2c-TZVPPall and diffuse functions. The polarisability is the electronic part alone, from the dipole in small static fields. The check that follows covers only the members that are marked as within it. On 16 measured polarisabilities (of hydrides, halides, three metallocenes and OsO4), ωB97M-V is off by a mean of 0.31 Å³ (3.6%), which passes the limit of 6% that was set beforehand, as do its trends."], "members": [{"member": "FeH(CO)3 (X = H)", "ωB97M-V": 11.6}, {"member": "FeF(CO)3 (X = F)", "note": "The methods disagree on the spin of FeF(CO)3: the doublet is lower in r²SCAN-D4, by up to 0.13 eV. The relaxed FeF(CO)3 is taken as the quartet in every method. In the reference determinant of B2GP-PLYP-D3(BJ), FeF(CO)3 is a mixture of spins (⟨S²⟩ is 4.19, against 3.75 for a pure quartet), which makes B2GP-PLYP-D3(BJ) less sure.", "ωB97M-V": 11.7}, {"member": "FeCl(CO)3 (X = Cl)", "note": "The methods disagree on the spin of FeCl(CO)3: the quartet is lower in ωB97M-V, by up to 0.09 eV. The relaxed FeCl(CO)3 is taken as the doublet in every method.", "ωB97M-V": 13.2}, {"member": "FeBr(CO)3 (X = Br)", "note": "The methods disagree on the spin of FeBr(CO)3: the quartet is lower in ωB97M-V, by up to 0.05 eV. The relaxed FeBr(CO)3 is taken as the doublet in every method.", "ωB97M-V": 14.5}, {"member": "FeI(CO)3 (X = I)", "note": "The methods disagree on the spin of FeI(CO)3: the quartet is lower in ωB97M-V, by up to 0.02 eV. The relaxed FeI(CO)3 is taken as the doublet in every method.", "ωB97M-V": 16.7}]}]}